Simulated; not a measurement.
{"formula": "WS2", "space_group": "P6_3/mmc", "property": "Seebeck coefficient against doping and temperature", "of": {"carriers": "electrons"}, "method": {"name": "Boltzmann equation at a constant relaxation time, on HSE06's bands with spin–orbit coupling, as our own script fitted them to its levels and r²SCAN's", "program": "The DFT code and BoltzTraP2 26.3.1", "known_error": "In our only tests with gaps over 1 eV in r²SCAN, on three oxides and TiCoSb, whose gaps reach 2.2 eV, it fell short of all 14 measured coefficients, typically by a third. Our checks add no k-points between the lines that a note describes, so a value can occasionally be off by several times what they show, above all where many bands cross near an edge, as in a supercell."}, "notes": ["Each mass is that of one parabolic band with as many electrons and the same conductivity or Seebeck coefficient.", "The values without an axis are for grains of all orientations side by side.", "While one sign of carrier conducts, the coefficient depends on how the relaxation time changes with energy, and not on its length. The second set of values has scattering in proportion to the density of states, which in doped crystals missed measurements by more, nearly always falling short, and sometimes had the wrong sign.", "The highest power factor is sought among the dopings of 10¹⁷ to 10²¹ per cm³ that give the coefficient the carriers' own sign, and leave the Fermi level within 0.5 eV of the gap.", "Doping only moves the Fermi level in the static crystal's bands, which is crude at 10²¹ per cm³. Phonon drag and polarons are left out, and whether the crystal can be so doped or so heated isn't calculated.", "The remaining notes are on the crystal's structure and ground state.", "A crystal with this formula and space group has been made, but this one began from another, predicted structure, and needn't have the same arrangement of atoms.", "The gap in r²SCAN+rVV10 is typically 20 to 30% too narrow, by our tests."], "values": {"net_doping_per_cm3": [1e+18, 1e+19, 1e+20, 1e+21], "seebeck_coefficient_microvolt_per_K": {"300 K": [-631, -433, -238, -74], "600 K": [-709, -511, -314, -130], "900 K": [-754, -556, -358, -168]}, "seebeck_coefficient_with_scattering_by_density_of_states_microvolt_per_K": {"300 K": [-591, -393, -203, -46], "600 K": [-668, -470, -274, -90], "900 K": [-711, -513, -316, -127]}, "seebeck_coefficient_by_axis_microvolt_per_K": {"a": {"300 K": [-631, -433, -238, -72], "600 K": [-708, -510, -313, -129], "900 K": [-754, -556, -358, -168]}, "c": {"300 K": [-628, -430, -238, -81], "600 K": [-714, -516, -320, -135], "900 K": [-757, -559, -361, -168]}}, "conductivity_over_relaxation_time_1e18_per_ohm_m_s": {"300 K": [0.053, 0.53, 5.3, 48], "600 K": [0.049, 0.49, 4.9, 44], "900 K": [0.044, 0.44, 4.3, 40]}, "conductivity_over_relaxation_time_by_axis_1e18_per_ohm_m_s": {"a": {"300 K": [0.066, 0.66, 6.6, 59], "600 K": [0.06, 0.6, 5.9, 54], "900 K": [0.053, 0.53, 5.3, 49]}, "c": {"300 K": [0.029, 0.29, 2.8, 27], "600 K": [0.027, 0.27, 2.7, 25], "900 K": [0.024, 0.24, 2.4, 23]}}, "undoped_seebeck_coefficient_microvolt_per_K": {"900 K": -106}, "undoped_seebeck_coefficient_with_scattering_by_density_of_states_microvolt_per_K": {"900 K": 739}, "undoped_seebeck_coefficient_by_axis_microvolt_per_K": {"a": {"900 K": -209}, "c": {"900 K": null}}, "undoped_conductivity_over_relaxation_time_1e18_per_ohm_m_s": {"900 K": 0.00063}, "undoped_conductivity_over_relaxation_time_by_axis_1e18_per_ohm_m_s": {"a": {"900 K": 0.0007}, "c": {"900 K": 0.00048}}, "undoped_carriers_of_each_sign_per_cm3": {"900 K": 7300000000000000.0}, "fermi_level_above_the_conduction_band_bottom_eV": {"300 K": [-0.12, -0.06, 0.0, 0.12], "600 K": [-0.3, -0.19, -0.06, 0.1], "900 K": [-0.51, -0.33, -0.15, 0.07]}, "conductivity_mass_in_electron_masses": {"300 K": [0.53, 0.53, 0.53, 0.58], "600 K": [0.58, 0.58, 0.58, 0.63], "900 K": [0.64, 0.64, 0.65, 0.7]}, "seebeck_mass_in_electron_masses": {"300 K": [2.9, 2.9, 2.9, 2.6], "600 K": [2.7, 2.7, 2.6, 2.5], "900 K": [2.5, 2.5, 2.5, 2.4]}, "highest_power_factor_over_relaxation_time_1e10_W_per_m_K2_s": {"300 K": 36, "600 K": 78, "900 K": 110}, "doping_at_that_power_factor_per_cm3": {"300 K": 3e+20, "600 K": 7e+20, "900 K": 1e+21}, "seebeck_coefficient_at_that_power_factor_microvolt_per_K": {"300 K": -153, "600 K": -161, "900 K": -171}, "gap_of_these_bands_eV": 1.6}, "structure": {"cell": {"a": 3.173, "c": 12.623}, "sites": [["W", "2b", 0, 0, 0.25], ["S", "4f", "1/3", "2/3", 0.1263]], "relaxed_in": "r²SCAN+rVV10", "starting_structure": "a calculated one from the Open Quantum Materials Database"}, "ground_state": {"method": "r²SCAN+rVV10", "program": "dft", "energy_above_hull_meV_per_atom": 6, "magnetic_order": "none"}, "notes_on_the_results": {"notes": ["The bands are r²SCAN's, corrected by a fit to HSE06's own levels at 49 k-points. Near the edges the fit misses a point that is left out of it by about 6 meV, on average.", "The bands have a gap of 1.60 eV.", "The sums count the calculated bands' states within 1.2 eV of the band edges, with BoltzTraP2's limit on the Fermi function's argument (fd._FD_XMAX) set to 60. For the second set, our script finds the mean squared velocity at each energy in bins of 0.005 meV, on up to eight randomly shifted k-meshes.", "BoltzTraP2 interpolated the bands from 349 k-points that symmetry leaves distinct, and misses further points near the edges by about 1 meV. The crystal's lattice planes lie up to 12.6 Å apart, so each k-point near a band edge was put on a line of 12 across the zone, at right angles to those planes. As a check, the sums were repeated with lines of half as many, and with a Fourier series that is smoother from one line to the next, each time with other random shifts. That changes the given tables of Seebeck coefficients and conductivities by 5% or less, with a coefficient's size taken as at least 86 μV/K and at most 500. Any that it changes by over 5%, or doesn't give, is null, as is an axis's coefficient wherever its conductivity is. So is any mass or power factor that rests on one, or itself changes by over 10%, or whose best doping isn't settled.", "The undoped values hang on the gap, and the coefficient above all on the assumption that electrons and holes have the same relaxation time. At 900 K the two sets disagree even in its sign, so the bands alone don't settle it. At 900 K they hold only for a perfect crystal, since a real one's defects can outnumber so few carriers. At 300 and 600 K so few carriers cross the gap that they aren't given.", "The remaining notes are on the crystal's structure and ground state.", "The crystal lies 6 meV per atom above another structure of this formula, a measured one (COD 9012191) in space group P6_3/mmc too but with its atoms arranged differently."]}, "run_times": {"this_property": ["r²SCAN single point, 2 runs (6 atoms): 3 s (98 k-points) and 4 s (432 k-points) on 4 vCPUs (AMD EPYC).", "r²SCAN single point with band energies, 3 runs (6 atoms, 98 k-points): from 3 s (bands at 14 k-points) to 6 s (bands at 79 k-points) on 4 vCPUs (AMD EPYC), summing to 13 s.", "r²SCAN+SOC single point with band energies, 5 runs (6 atoms, 98 k-points): from 9 s (bands at 11 k-points) to 34 s (bands at 38 k-points) on 4 vCPUs, summing to 95 s.", "r²SCAN+SOC single point with band energies, 3 runs (6 atoms, 98 k-points): from 10 s (bands at 110 k-points) to 14 s (bands at 103 k-points) on 16 vCPUs, summing to 35 s.", "Gaussian-process model of a hybrid's correction to the bands, 3 runs: 2 s each on 4 vCPUs, summing to 6 s.", "HSE06+SOC single point with band energies, 2 runs (6 atoms, 98 k-points, light settings): 47 s (bands at 18 k-points) and 54 s (bands at 15 k-points) on 16 vCPUs (AMD EPYC).", "BoltzTraP2, band interpolation and Boltzmann transport, 3 runs (6 atoms, 6 bands): from 15 s to 15 s (both of those: 349 irreducible k-points) on 4 vCPUs (Intel Xeon), summing to 45 s.", "Together these used 47 vCPU-minutes."]}}